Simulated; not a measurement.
{"property": "XPS core-level shifts at a defect", "host": "bulk 2H-MoS₂", "formula": "MoS2", "space_group": "P6_3/mmc", "defect": "N on a site of S next to W on a site of Mo", "symbol": "N_S–W_Mo(-1)", "charge": -1, "series": ["Core-level shifts of W in bulk 2H-MoS₂", "Core-level shifts of N in bulk 2H-MoS₂", "Core-level shifts of the host's atoms around a guest on a site of S next to W on a site of Mo in bulk 2H-MoS₂"], "method": "Every value is calculated by DFT, and not measured, in the plane-wave PAW program VASP 6.6.1. The cell has 120 sites, on the measured lattice (Physical Review B 65, 0921051, 2002), with one mean-value k-point, a cutoff of 410 eV and the PAW files Mo_sv, N, S_GW and W_sv. The start is the lowest state of this charge in an earlier search of many sites, shapes and spins, in r²SCAN and HSE06. Its relaxation is in the meta-GGA r²SCAN, as a closed shell. That state's bonds, charges and core levels are used to choose at most three atoms, within 5.5 Å of the defect. On that structure, r²SCAN, the screened hybrid HSE06 and the GGA PBEsol give each one's binding energy as the difference of two total energies (ΔSCF), without and with a whole core hole. Its electron leaves the cell, the valence electrons relax, and the atoms and the other core electrons are held. The hole has no spin, and there is no spin–orbit coupling. Such an energy holds a constant of the PAW file, so only its shift is given, from a reference in the same supercell. Our own code aligns each cell with the perfect one by its far atoms' core levels, and takes out the potential of a charged defect's images, as Kumagai and Oba's point charges (Phys. Rev. B 89, 195205) in the crystal's calculated static permittivity. Bader charges are from critic2, with the smooth valence density summed in the whole density's basins, so they can differ from all-electron ones. The warm-ups start from neutral atoms' density, which in a charged cell draws a harmless warning from VASP's mixer (BRMIX).", "definitions": "A positive shift is to a higher binding energy. It's that between two peaks of one sample, with one Fermi level, in the limit of few defects. A defect that moves the Fermi level also moves all the peaks together, which isn't counted. A charged defect's own potential is counted, with no screening by free carriers or by a nearby defect of the other sign. The initial-state part is from the Kohn–Sham core level in the ground state, and the screening part is the rest, which is negative where the electrons screen the hole better than at the reference. The final state is the one that an SCF with a closed shell reached, and there are no satellites, widths or intensities. Few atoms lie beside a dilute defect, so a shift doesn't show that its peak could be seen. A small v is a vacancy.", "lab_check": "This method missed its lab check, whose mark was a mean miss of 25%. On 36 shifts of a host's atom with one or two known bonds changed, r²SCAN's mean miss was 0.63 eV, or 56% of the measured shifts' mean size (59% in HSE06 and 52% in PBEsol). Of the 34 that were measured at 0.3 eV or more, it gave 33 the right sign and 1 almost no shift, but it gave the smaller shift of Si–H in silicon the wrong sign. All are lines of O, C, Si, Ge or As, so no metal's line was checked, and none was measured at a lone defect in a bulk crystal. They are of the same bond at a surface, at an interface or in a film, where its strain, screening and charge differ. Our shift was too large in 13 of the 14 where our defect was charged (mostly O–H), and too small in 15 of the 22 where it was neutral. On 6 shifts between two forms of a guest, mostly in heavily doped or implanted samples, r²SCAN's mean miss was 2.55 eV (89%), with every sign right. Most of that miss is from two shifts in SiO₂ between forms of opposite charge, which it made about 2.5 times too large.", "known_error": "In our tests in r²SCAN, a cell about twice as large moved 35 shifts at 16 charged defects by a mean 0.02 eV (1.5% of their mean size) and at most 0.08, and 12 shifts at 6 neutral ones by a mean 0.04 eV (6%) and at most 0.15, at a deep defect in silicon. A cutoff of 600 eV with harder PAW files for the light elements moved 20 shifts by a mean 0.01 eV (0.7%). Like atoms' core levels in the perfect cells differ by up to 0.04 eV, and mostly by under 0.01, so a shift of under 0.1 eV means little. Searching 61 defects again, with three times the random moves, found a lower state at 7 of their 183 stable charges (4%).", "notes": ["In our test on one pair of gas molecules, the frozen core of this PAW file for Mo made the Mo 3d shift 7% larger than all-electron ΔSCF's in PySCF."], "lines": [{"line": "W 4f", "atom": "W1", "which": "the defect's own W", "neighbours_in_r²SCAN": "1 N at 2.01 Å and 5 S at 2.41 to 2.42 Å", "Bader_charge_in_r²SCAN_e": 1.56, "against": "the line of W_Mo(0) in the same crystal", "shift_eV": {"r²SCAN": -0.4, "HSE06": -0.4, "PBEsol": -0.4}, "agreement_between_methods": "The three methods agree on the sign. They span 0.00 eV, or 0% of their mean size.", "parts_in_r²SCAN_eV": {"initial_state": -0.44, "screening": 0.04}, "alignment_and_images_included_in_r²SCAN_eV": -0.32, "reference_sites_in_r²SCAN": [{"neighbours": "6 S at 2.40 Å", "Bader_charge_e": 1.41}]}, {"line": "N 1s", "atom": "N2", "which": "the defect's own N", "neighbours_in_r²SCAN": "1 W at 2.01 Å and 2 Mo at 2.03 Å", "Bader_charge_in_r²SCAN_e": -1.16, "against": "the line of N_S(-1) in the same crystal", "shift_eV": {"r²SCAN": 0.01, "HSE06": 0.0, "PBEsol": 0.01}, "agreement_between_methods": "The three methods agree that it's within 0.1 eV of zero. They span 0.01 eV.", "parts_in_r²SCAN_eV": {"initial_state": -0.05, "screening": 0.06}, "alignment_and_images_included_in_r²SCAN_eV": -0.01, "reference_sites_in_r²SCAN": [{"neighbours": "3 Mo at 2.02 Å", "Bader_charge_e": -1.12}]}, {"line": "Mo 3d", "atom": "Mo3", "which": "the Mo whose bonds the defect changes most, or one of several such, which is on or near a site of its own, 2.0 Å from the nearest part of the defect", "neighbours_in_r²SCAN": "1 N at 2.03 Å and 5 S at 2.41 to 2.42 Å", "Bader_charge_in_r²SCAN_e": 1.39, "against": "the line of Mo in the perfect crystal", "shift_eV": {"r²SCAN": -0.39, "HSE06": -0.39, "PBEsol": -0.38}, "agreement_between_methods": "The three methods agree on the sign. They span 0.01 eV, or 3% of their mean size.", "parts_in_r²SCAN_eV": {"initial_state": -0.42, "screening": 0.03}, "alignment_and_images_included_in_r²SCAN_eV": -0.32, "reference_sites_in_r²SCAN": [{"neighbours": "6 S at 2.40 Å", "Bader_charge_e": 1.26}]}], "structure_in_r²SCAN": {"shape": "One W lies on a 6-fold site of Mo, with 1 N at 2.01 Å, 5 S at 2.41 to 2.42 Å and 2 Mo at 2.99 Å. One N lies 0.53 Å from a 3-fold site of S, with 1 W at 2.01 Å and 2 Mo at 2.03 Å. Those two atoms are 2.01 Å apart.", "largest_force_eV_per_Å": 0.02, "triplet_above_the_closed_shell_at_this_structure_and_k_point_eV": 1.11, "nearest_and_most_shifted_atoms": {"columns": "atom, x, y and z (Å from the defect's middle), Bader charge (e), and initial-state shift (eV; Mo 3d, N 1s, S 2p and W 4f) from its own site in the perfect crystal, or for one of the defect's own atoms from its reference", "rows": ["W1 0.742 0.429 0.521 +1.56 -0.44", "N2 -0.742 -0.429 -0.521 -1.16 -0.05", "Mo3 -0.749 -2.165 0.533 +1.39 -0.42", "Mo4 -2.250 0.434 0.533 +1.39 -0.42", "S5 0.835 2.294 2.045 -0.67 -0.42", "S6 2.406 -0.423 2.045 -0.67 -0.43", "S7 0.810 2.253 -1.056 -0.67 -0.47", "S8 2.360 -0.425 -1.055 -0.67 -0.48", "S9 -0.748 -0.431 2.218 -0.64 -0.56", "S10 0.796 -3.132 -1.054 -0.65 -0.49", "S11 -2.314 2.256 -1.055 -0.65 -0.49", "S12 -2.300 -3.127 -1.053 -0.65 -0.49", "Mo13 -0.756 3.214 0.494 +1.25 -0.40", "Mo14 2.406 -2.261 0.495 +1.25 -0.40", "S15 -3.861 -0.427 -1.054 -0.65 -0.48", "Mo16 2.422 3.216 0.485 +1.24 -0.40"]}, "references": {"N_S(-1)": "One N lies 0.54 Å from a 3-fold site of S, with 3 Mo at 2.02 Å.", "W_Mo(0)": "One W lies on a 6-fold site of Mo, with 6 S at 2.40 Å."}, "primitive_cell_Å": ["3.1690 0.0000 0.0000", "-1.5845 2.7444 0.0000", "0.0000 0.0000 12.3240"], "supercell_matrix": [[4, 0, 0], [0, -1, -1], [3, 5, 0]], "nearest_image_Å": 12.7}, "run_times": ["r²SCAN relaxation in VASP, with core levels and a triplet's single point, 3 runs (120 atoms): 518 to 719 s each on 16 vCPUs (AMD EPYC, Intel Xeon).", "r²SCAN relaxation of the perfect cell in VASP, with core levels (120 atoms): 295 s on 16 vCPUs (AMD EPYC).", "r²SCAN single point in VASP, and its Bader charges in critic2, 4 runs (120 atoms): 267 to 639 s each on 16 vCPUs (AMD EPYC, Intel Xeon).", "r²SCAN single points without a core hole and with each, in VASP, from a semilocal warm-up, 5 runs (120 atoms): 392 to 836 s each on 16 vCPUs (AMD EPYC, Intel Xeon).", "HSE06 single point without a core hole, in VASP, from a semilocal warm-up, 4 runs (120 atoms): 926 to 1,310 s each on 16 vCPUs (AMD EPYC, Intel Xeon).", "HSE06 single point with a core hole, in VASP, from a semilocal warm-up, 7 runs (120 atoms): 1,179 to 1,817 s each on 16 vCPUs (AMD EPYC, Intel Xeon).", "PBEsol single points without a core hole and with each, in VASP, from a semilocal warm-up, 5 runs (120 atoms): 191 to 646 s each on 16 vCPUs (AMD EPYC, Intel Xeon).", "PBEsol single point without a core hole, in VASP, from a semilocal warm-up (120 atoms): 118 s on 16 vCPUs (AMD EPYC)."]}